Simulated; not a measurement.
{"formula": "La8GeP5", "space_group": "I-4", "property": "magnetic ground state among collinear orders", "method": {"name": "r²SCAN+rVV10", "program": "dft", "known_error": "On metals with no moment on V to Ni or in an f shell in our tests, it told rightly whether a magnet has a net moment or is an antiferromagnet in 4 of 7, gave moments to 7 of 18 that have no magnetic order, and made weak magnets' moments several times too large. Its competing phases and elements may have used any of our builds. Put on one zero, their energies agreed within 0.13 meV per atom in nine of ten, but about one magnetic run in fifty ended in another state."}, "notes": ["The moments are spins alone, and a site's is that within a sphere whose radius is about 0.4 of its atom's shortest bond.", "A label such as La1 counts that element's sites, in the structure's order.", "This is the lowest state found from eight collinear starts."], "caution": "Some of these results are doubtful; see the notes after them.", "structure": {"cell": {"a": 9.056, "c": 9.02}, "sites": [["La", "8g", 0.0611, 0.3252, 0.9387], ["La", "8g", 0.0684, 0.1852, 0.3087], ["Ge", "2a", 0, 0, 0], ["P", "2c", 0, 0.5, 0.25], ["P", "8g", 0.128, 0.2452, 0.6255]], "relaxed_in": "r²SCAN+rVV10", "starting_structure": "a calculated one from the Alexandria database"}, "values": {"magnetic_order": "ferromagnetic", "kind_of_order_is_decided_in_this_method": false, "net_moment_μB_per_formula_unit": 0.57, "magnetisation_T": 0.018, "site_moments_μB": {"La1": 0.03}, "spin_polarisation_at_fermi_level_percent": -1}, "ground_state": {"method": "r²SCAN+rVV10", "program": "dft", "energy_above_hull_meV_per_atom": 22}, "notes_on_the_results": {"notes": ["Its moments are too faint for the states to be ranked, so the kind of order isn't decided.", "The polarisation is averaged over about 0.1 eV, and is negative since it favours the minority spin.", "DFT often gives a metal weak moments that the real one lacks, so this one's may not be real."]}}